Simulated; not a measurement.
{"defect": "a regular Si atom, as a place where a carrier may trap itself", "place": "2.9 Å into the amorphous SiO₂ from interface 1, amorphous HfO₂ under amorphous SiO₂", "stack": "amorphous HfO₂ on amorphous SiO₂", "series": ["regular sites of one stack as traps, in a stack of amorphous HfO₂ on amorphous SiO₂"], "model": "The clean cell has 225 atoms and is 11.0 × 11.0 Å in the plane. It repeats 12 Å of amorphous HfO₂ and 12 Å of amorphous SiO₂, with no vacuum. The periodic stack has 12 Å of amorphous HfO₂ and 12 Å of amorphous SiO₂, with two abrupt interfaces and no hydrogen. Both glasses were melted and quenched together, with walls to keep their cations from mixing, on the learned potential NEP89, and then annealed on the learned potential PET-MAD, while a restraint kept the layers from polarising along the normal. This one was chosen from 12 that r²SCAN relaxed, by their energies, gaps, built-in fields and odd coordinations. r²SCAN aged it by keeping whichever of 441 local disturbances lowered it, and relaxed its atoms and its period at a fixed area. It is one model of many possible local structures.", "method": "Plane-wave PAW DFT in our DFT code, with waves that fade out about a cutoff of 510 eV and end at 561, the one k-point (¼, ¼, ¼) and 0.01 eV of Gaussian smearing. The meta-GGA r²SCAN and the screened hybrid HSE06 each relaxed all the atoms, at a fixed lattice. The learned potential PET-MAD, which knows no charge, relaxed 40 starts near this site and proposed 9 forms. Rough neutral single points, and then the relaxed states' orbitals, suggested which charges could be stable with the Fermi level between about -0.8 and 6.7 eV on HSE06's scale below. No charge past ±4 was tried, nor past ±2 in a cell that differs from the clean one only by an O atom or an added H. r²SCAN relaxed the likeliest forms, and some that were built by rule, with the charge 0, −1 or −2. In each charge that it held, it also relaxed any new form among the lowest two that another learned potential found from those forms and 32 or more distortions. That search had two rounds, whose starts and forms are counted together, repeats included. The second had more and other distortions, and handed up to twice as many forms to r²SCAN. HSE06 relaxed the lowest of them and further starts, with the charge 0, −1 or −2. Each charge's lowest state was then solved again, in every functional, with a free spin and a search for lower electronic states. A charge counts only if it stays at the defect. Its periodic images are removed by this study's own solution of Komsa and Pasquarello's model, with a Gaussian charge and a fitted dipole between layers of calculated permittivity, lined up at the far atoms. As a check, HSE06 relaxed each state again in a cell of twice the area, without that search. A layer's band edges are calculated apart, in the same functional on a k-mesh, and lined up by the potential at its inner atoms. They are the bulk material's, and lack a thin layer's confinement, though a monolayer's are those of the lone sheet. A crystal's have r²SCAN's shift from spin–orbit coupling, which nothing else has, and a glass's lie in the tails of its bands. No energy has vibrations or temperature.", "known_errors": "Against 10 measured levels of dangling bonds at Si and SiC under SiO₂, HSE06 was 0.58 eV off on average (28% of the gap). That failed our check, as it did no better between like cases than predicting no change. On Si its +1/0 levels were on average 0.31 eV too low (28%), and its 0/−1 levels 0.13 eV too high (12%). On SiC those of a C adatom over a second-layer C, which may not be the measured centre, were 2.01 eV too high (62%). Against 46 measured levels of main-group defects in bulk crystals, placed in the middle of such stacks' channels, HSE06 gave a value for 43, and was 0.13 eV off on average (7% of the gap). That missed our marks, but beat predicting no change between like cases. Against 24 measured levels of transition metals placed likewise, HSE06 was 0.18 eV off on average (13% of the gap). That passed our check. Against 9 measured levels in insulators, which are less surely assigned, HSE06 gave a value for 7, and was 0.54 eV off on average (8% of the insulator's calculated gap), mostly too low. That missed our marks, but beat predicting no change between like cases. Against 36 measured valence offsets at insulators, HSE06 was 0.73 eV off on average (36% of their size), mostly too low. That missed our marks, but beat predicting no change between like cases. HSE06's isotropic hyperfine couplings were a median of 22% from 9 measured ones. That missed our marks, but beat predicting no change between like cases. This stack's HSE06 barrier for holes from amorphous HfO₂ into amorphous SiO₂, as a mean over its interfaces, is 0.37 eV (36%) under the median of 2 laboratories' measurements. A 4×4 k-mesh moved r²SCAN's formation energies of seven defects by up to 0.03 eV (about 1%) in a stack on Si that is 12 Å wide, and a Si vacancy's by 0.18 eV (about 5%) in one of 11 Å. The search for forms had one round unless the method says two, and it can miss a lower one, above all in a glass. After one round, a harder search put some charge over 0.1 eV lower in r²SCAN in 18 of 70 random defects, by 0.55 eV on average (19% of those formation energies) and up to 1.3. After two, a third round did so in 8 of 50 others, by 0.47 eV on average (23% of those formation energies) and up to 1.0. A state with fewer than two unpaired electrons had our DFT code's light search for lower electronic states, and its standard one lowered none of 180 such states. In 139 defects, VASP's r²SCAN levels on the same structures differed by 0.02 eV on average (0.8% of the first layer's HSE06 gap).", "notes": ["In r²SCAN charge −2 lies 0.54 eV lower, by its relaxation alone, once the defect has moved to a site nearby, which r²SCAN's values leave out and the other functionals' include. So its levels and U with that charge don't compare with theirs.", "A cell of twice the area moves HSE06's energy of charge −2 by -0.64 eV, so the values aren't converged to better than that.", "The clean stack has this site as it stands, so the formation energies are only those of charging or reshaping it.", "The defect may have further levels in its own layer's wider gap, since a charge whose orbital lies in the bands of amorphous HfO₂ can't be kept on it here.", "At a level outside the gap of amorphous HfO₂, one of the two charges would in time give its carrier to those bands. It stays at the defect here, since this thin cell's gap is wider or its own atoms hold it."], "conventions": "Edges, levels and orbitals count from each functional's own valence edge of amorphous HfO₂, where that layer comes nearest to the defect. A formation energy has the Fermi level there. Atoms keep their numbers in the clean stack. The near atoms' places count from the defect's centre, with z across the layers. Each is at its periodic image nearest that, so a bond may cross the cell's edge. An IAO charge is an atom's charge in our DFT code's intrinsic atomic orbitals. A distortion includes any shift of whole layers against each other, which so small a cell can exaggerate.", "the_site_in_the_clean_stack_in_HSE06": {"atoms": [{"atom": "Si122", "bonds_angstrom": ["O 1.613", "O 1.625", "O 1.632", "O 1.633"], "bond_angles_degrees": [104.0, 104.3, 106.7, 107.9, 111.7, 122.1], "iao_charge": 1.83}]}, "band_edges_eV": {"HSE06": {"amorphous HfO₂": {"valence": 0.0, "conduction": 5.55}, "amorphous SiO₂": {"valence": -0.8, "conduction": 6.68}}, "HISS": {"amorphous HfO₂": {"valence": 0.0, "conduction": 6.36}, "amorphous SiO₂": {"valence": -0.9, "conduction": 7.64}}, "TASK": {"amorphous HfO₂": {"valence": 0.0, "conduction": 5.32}, "amorphous SiO₂": {"valence": -0.81, "conduction": 7.68}}, "r²SCAN": {"amorphous HfO₂": {"valence": 0.0, "conduction": 4.44}, "amorphous SiO₂": {"valence": -0.71, "conduction": 5.65}}}, "lowest held charges as the Fermi level rises through the gap of amorphous HfO₂": {"HSE06": ["0"], "HISS": ["0"], "TASK": ["0"], "r²SCAN": ["0"]}, "charge_transition_levels": [{"charges": "0/−1", "eV": {"HSE06": 6.28, "HISS": 7.02, "TASK": 5.97, "r²SCAN": 5.36}, "against amorphous HfO₂": {"over the conduction edge": ["HSE06", "HISS", "TASK", "r²SCAN"]}, "in_HSE06": {"both_charges_can_be_the_lowest": false, "mass_weighted_distortion_angstrom_root_u": 10.9, "note": "The two charges differ in their bonds, so the distortion and any relaxation energy include that rebonding, which may have a barrier.", "from the edges of amorphous HfO₂, eV": {"over_valence": 6.28, "under_conduction": -0.73}, "from the edges of amorphous SiO₂, eV": {"over_valence": 7.08, "under_conduction": 0.39}, "at the fixed atoms of charge −1": {"vertical_level_eV": 1.92, "relaxation_energy_eV": 4.36}, "eV in a cell of twice the area": 6.2}}, {"charges": "0/−2", "eV": {"HSE06": 5.99, "HISS": 6.78, "TASK": 5.88, "r²SCAN": 5.18}, "against amorphous HfO₂": {"over the conduction edge": ["HSE06", "HISS", "TASK", "r²SCAN"]}, "in_HSE06": {"both_charges_can_be_the_lowest": true, "mass_weighted_distortion_angstrom_root_u": 12.3, "note": "The two charges differ in their bonds, so the distortion and any relaxation energy include that rebonding, which may have a barrier.", "from the edges of amorphous HfO₂, eV": {"over_valence": 5.99, "under_conduction": -0.43}, "from the edges of amorphous SiO₂, eV": {"over_valence": 6.78, "under_conduction": 0.69}, "eV in a cell of twice the area": 5.66}}, {"charges": "−1/−2", "eV": {"HSE06": 5.69, "HISS": 6.53, "TASK": 5.79, "r²SCAN": 5.01}, "against amorphous HfO₂": {"over the conduction edge": ["HSE06", "HISS", "TASK", "r²SCAN"]}, "in_HSE06": {"both_charges_can_be_the_lowest": false, "mass_weighted_distortion_angstrom_root_u": 8.8, "from the edges of amorphous HfO₂, eV": {"over_valence": 5.69, "under_conduction": -0.13}, "from the edges of amorphous SiO₂, eV": {"over_valence": 6.48, "under_conduction": 0.99}, "at the fixed atoms of charge −2": {"vertical_level_eV": 3.6, "relaxation_energy_eV": 2.09}, "eV in a cell of twice the area": 5.13}}], "U = E(q+1) + E(q−1) − 2E(q), in eV, by q": {"−1": {"HSE06": -0.6, "HISS": -0.49, "TASK": -0.18, "r²SCAN": -0.35}}, "charge_states": [{"charge": "0", "formation_energy_eV": {"HSE06": 0.0, "HISS": 0.0, "r²SCAN": 0.0}, "in_HSE06": {"net_spin_moment_mu_B": 0, "atoms": [{"atom": "Si122", "bonds_angstrom": {"O94": 1.613, "O61": 1.624, "O90": 1.632, "O88": 1.633}, "bond_angles_degrees": [104.0, 104.4, 106.7, 107.9, 111.6, 122.1], "iao_charge": 1.83, "iao_charge_in_the_clean_stack": 1.83}], "largest_move_of_a_host_atom_angstrom": {"within 5 Å": 0.0, "beyond": 0.0}, "included_correction_for_periodic_images_eV": 0.0, "near_atoms_angstrom": {"Si122": [0.0, 0.0, 0.0], "O94": [0.71, 0.71, 1.26], "O61": [-0.69, 1.09, -0.99], "O90": [-1.18, -0.95, 0.6], "O88": [1.25, -0.6, -0.87], "Si131": [0.0, 2.28, -1.82], "Si136": [2.84, -0.2, -0.72], "Si140": [-2.8, -0.86, 0.82], "Si142": [0.54, 0.96, 2.84], "O76": [1.05, 3.03, -0.84], "O48": [3.03, 1.38, -0.5], "O49": [-3.33, -0.16, -0.54], "O173": [3.31, -0.87, 0.67], "O179": [-0.55, -2.35, -2.71], "O172": [0.32, -0.43, 3.62], "O66": [-0.75, 1.81, 3.12], "O71": [0.58, 1.87, -3.25]}}, "change of HSE06's formation energy in a cell of twice the area, eV": 0.0}, {"charge": "−1", "formation_energy_eV": {"HSE06": 6.28, "HISS": 7.02, "r²SCAN": 5.36}, "in_HSE06": {"net_spin_moment_mu_B": 1, "atoms": [{"atom": "Si122", "bonds_angstrom": {"O90": 1.652, "O94": 1.656, "O61": 1.659}, "bond_angles_degrees": [102.1, 105.9, 111.1], "iao_charge": 1.38, "iao_charge_in_the_clean_stack": 1.83}, {"atom": "O88", "bonds_angstrom": {"Si136": 1.599, "Hf36": 2.137}, "bond_angles_degrees": [96.5], "iao_charge": -0.9, "iao_charge_in_the_clean_stack": -0.92}], "new_bonds_angstrom": {"Hf36–O88": 2.14}, "broken_bonds_angstrom": {"O88–Si122": 2.61}, "largest_move_of_a_host_atom_angstrom": {"within 5 Å": 0.98, "beyond": 0.33}, "hirshfeld_spins": {"Si122": 0.63}, "hyperfine_couplings_MHz": [{"atom": "Si122", "isotope": "Si-29", "isotropic": -1509.8, "principal_values": [-1627.1, -1451.5, -1450.6]}, {"atom": "O90", "isotope": "O-17", "isotropic": -110.7, "principal_values": [-131.4, -101.1, -99.6]}, {"atom": "O94", "isotope": "O-17", "isotropic": -77.6, "principal_values": [-93.2, -70.1, -69.5]}, {"atom": "O88", "isotope": "O-17", "isotropic": -70.7, "principal_values": [-89.3, -61.5, -61.3]}], "localised_orbitals": [{"eV": 2.96, "spin": "up", "filling": 1.0, "share_on_the_near_atoms": 0.95, "largest_shares": {"Si122": 0.56, "O88": 0.12, "O90": 0.09}}, {"eV": 6.15, "spin": "down", "filling": 0.0, "share_on_the_near_atoms": 0.73, "largest_shares": {"Si122": 0.42, "O90": 0.07}}], "included_correction_for_periodic_images_eV": 0.05, "near_atoms_angstrom": {"Si122": [-0.12, -0.24, 0.08], "O61": [-0.6, 0.87, -1.06], "O94": [0.75, 0.61, 1.2], "O90": [-1.4, -0.78, 0.96], "O88": [1.8, -0.58, -1.67], "Si131": [0.08, 2.11, -1.83], "Si142": [0.44, 0.98, 2.74], "O76": [1.12, 2.83, -0.82], "Si136": [3.12, -0.13, -0.89], "Si140": [-3.0, -0.81, 0.99], "O173": [3.25, -0.79, 0.58], "O49": [-3.45, -0.19, -0.45], "O66": [-0.9, 1.83, 2.86], "O179": [-0.55, -2.35, -2.69], "O172": [0.19, -0.34, 3.64], "O48": [3.32, 1.45, -0.68], "O71": [0.66, 1.85, -3.3], "Hf36": [2.76, -1.9, -3.05]}}, "change of HSE06's formation energy in a cell of twice the area, eV": -0.08, "higher_forms_without_the_electronic_search": {"r²SCAN": [{"eV_higher": 0.59, "net_spin_moment_mu_B": 1, "new_bonds_angstrom": {"Hf36–O88": 2.08}, "broken_bonds_angstrom": {"O88–Si122": 3.53}}]}}, {"charge": "−2", "formation_energy_eV": {"HSE06": 11.97, "HISS": 13.55, "r²SCAN": 10.36}, "in_HSE06": {"net_spin_moment_mu_B": 0, "atoms": [{"atom": "Si122", "bonds_angstrom": {"O94": 1.719, "O61": 1.723, "O90": 1.742}, "bond_angles_degrees": [97.3, 103.7, 104.6], "iao_charge": 0.84, "iao_charge_in_the_clean_stack": 1.83}, {"atom": "O88", "bonds_angstrom": {"Si136": 1.588, "Hf36": 2.044}, "bond_angles_degrees": [98.2], "iao_charge": -0.88, "iao_charge_in_the_clean_stack": -0.92}], "new_bonds_angstrom": {"Hf36–O88": 2.04}, "broken_bonds_angstrom": {"O88–Si122": 3.82}, "largest_move_of_a_host_atom_angstrom": {"within 5 Å": 1.32, "beyond": 0.55}, "localised_orbitals": [{"eV": 4.51, "spin": "both", "filling": 1.0, "share_on_the_near_atoms": 0.95, "largest_shares": {"Si122": 0.54, "O90": 0.09}}], "included_correction_for_periodic_images_eV": 0.34, "near_atoms_angstrom": {"Si122": [-0.93, 0.8, 0.51], "O61": [-0.54, 0.85, -1.17], "O94": [0.61, 0.74, 1.28], "O90": [-1.39, -0.86, 0.81], "O88": [1.76, -0.68, -1.77], "Si131": [0.06, 2.11, -1.9], "Si142": [0.54, 0.99, 2.85], "Si136": [3.02, -0.19, -0.92], "O76": [1.11, 2.89, -0.92], "Si140": [-2.98, -0.85, 0.95], "O173": [3.15, -0.85, 0.55], "O48": [3.22, 1.38, -0.7], "O49": [-3.56, -0.22, -0.46], "O179": [-0.56, -2.33, -2.7], "O172": [0.26, -0.38, 3.67], "O66": [-0.65, 1.92, 3.35], "O71": [0.62, 1.88, -3.39], "Hf36": [2.74, -1.92, -3.07]}}, "change of HSE06's formation energy in a cell of twice the area, eV": -0.64, "higher_forms_without_the_electronic_search": {"r²SCAN": [{"eV_higher": 0.32, "net_spin_moment_mu_B": 0, "new_bonds_angstrom": {"Hf36–O88": 2.06}, "broken_bonds_angstrom": {"O88–Si122": 3.5}}]}}], "agreement_of_the_functionals": {"formation_energies_of_one_sign": "2 of 2"}, "run_times": ["r²SCAN relaxation in our DFT code (225 atoms): 109 s on 16 vCPUs (AMD EPYC).", "search of the defect's forms with the learned potential PET-MAD, 2 runs (225 atoms): 231 to 392 s each on 16 vCPUs (AMD EPYC).", "r²SCAN single point with a search for lower states in our DFT code (225 atoms): 203 s on 16 vCPUs (AMD EPYC).", "r²SCAN rough single points on the proposed forms in our DFT code, 2 runs (225 atoms): 50 to 166 s each on 16 vCPUs (AMD EPYC 9755, Intel Xeon 6975P-C).", "r²SCAN relaxation in our DFT code, 15 runs (225 atoms): 10 to 25 s each on one H100.", "relaxations with a learned potential, and not DFT, 6 runs (225 atoms): 6 to 14 s each on one shared H100.", "r²SCAN single point with a search for lower states in our DFT code, 4 runs (225 atoms): 14 to 22 s each on one H100.", "HSE06 relaxation in our DFT code (225 atoms): 633 s on 16 vCPUs (AMD EPYC).", "HSE06 single point with a search for lower states in our DFT code (225 atoms): 48 s on one H200.", "HSE06 relaxation in our DFT code, 8 runs (225 to 450 atoms): 19 to 132 s each on one H100.", "HSE06 single point with a search for lower states in our DFT code, 5 runs (225 atoms): 45 to 54 s each on one H100.", "HISS single point with a search for lower states in our DFT code, 3 runs (225 atoms): 57 to 70 s each on one H100.", "HISS single point with a search for lower states in our DFT code (225 atoms): 75 s on one H200.", "TASK single point with a search for lower states in our DFT code, 3 runs (225 atoms): 15 to 23 s each on one H100.", "TASK single point with a search for lower states in our DFT code (225 atoms): 191 s on 16 vCPUs (AMD EPYC)."]}